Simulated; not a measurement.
{"formula": "TmAcNpO6", "space_group": "P-31c", "property": "relaxed structure and formation energy", "method": {"name": "r²SCAN", "program": "Our DFT code, and our DFT code for spin–orbit coupling", "known_error": "On compounds of Pa to Cm in our tests, with or without rVV10, it missed over 50 measured formation enthalpies by 0.07 to 0.08 eV per atom and 147 volumes by 2.2% on average."}, "notes": ["A learned potential took the relaxation's first steps, and DFT finished it. No distortion of lower symmetry was looked for, except any that an order of spins or orbitals brings, so the crystal may be unstable against one.", "The values with spin–orbit coupling rest on a further run, with no atom moved and the spins started along c. All the others leave it out. With Pa to Cm we haven't tested the coupling's effect on the formation energy against measurement, and it can differ much between functionals and between programs.", "The hull is built from a list of measured and predicted phases of these elements, in the same method. Most of those were relaxed by a learned potential and then loosely by DFT, which in a few left the potential's cell as it was.", "Our list of phases has no other structure of this formula, so none was compared.", "Tm is calculated as trivalent, with its 4f electrons held in the core, so their moment and levels are left out. Its PAW file is pslibrary's, regenerated with an added f projector that was set by agreement with VASP.", "A partly filled 5f shell has several states in r²SCAN, and a calculation can end in one that is up to 0.1 eV per atom above the lowest, with another gap and another ranking of the magnetic orders.", "The moments on neptunium are the spins alone, without the orbital moment, which opposes the spin and is usually as large or larger. The real moments on neptunium, and their order, may be quite different, or they may vanish.", "Actinium and neptunium have no stable isotopes, so this crystal is radioactive.", "With spin–orbit coupling a gap in r²SCAN is usually too narrow, so it needn't be nearer the real one than the gap without.", "r²SCAN can choose the wrong magnetic order, or give one to a crystal that really has none."], "caution": "Some of these results are doubtful; see the notes after them.", "structure": {"cell": {"a": 5.734, "c": 10.34}, "sites": [["Tm", "2c", "1/3", "2/3", 0.25], ["Ac", "2b", 0, 0, 0], ["Np", "2d", "2/3", "1/3", 0.25], ["O", "12i", 0.0195, 0.3732, 0.6426]], "relaxed_in": "r²SCAN", "before_relaxation": {"source": "a calculated one from the Alexandria database", "space_group": "P-31c", "cell": {"a": 5.768, "c": 10.402}, "sites": [["Tm", "2c", "1/3", "2/3", 0.25], ["Ac", "2b", 0, 0, 0], ["Np", "2d", "2/3", "1/3", 0.25], ["O", "12i", 0.0201, 0.3719, 0.6424]]}}, "values": {"formation_energy_eV_per_atom": -3.55, "energy_above_hull_meV_per_atom": 0, "band_gap_eV": 2.18, "gap_is_direct": false, "least_direct_gap_eV": 2.2, "density_g_per_cm3": 8.22, "volume_Å3_per_atom": 16.36, "magnetic_order_without_4f_moments": "ferromagnetic", "kind_of_order_is_decided_in_this_method": false, "net_moment_without_4f_moments_μB_per_formula_unit": 1.0, "formation_energy_with_spin_orbit_eV_per_atom": -3.582, "band_gap_with_spin_orbit_eV": 1.85, "dimensions_of_bonding": 3, "is_polar": false, "nearest_neighbours_Å": {"Np–O": 2.07, "Tm–O": 2.22, "Ac–O": 2.55}, "neighbours": {"Tm": "6 O at 2.22 Å [TmO₆ octahedron, angles 76 to 97°]", "Ac": "6 O at 2.55 Å [AcO₆ octahedron]", "Np": "6 O at 2.07 Å [NpO₆ octahedron, angles 82 to 94°]", "O": "1 Np at 2.07 Å, 1 Tm at 2.22 Å and 1 Ac at 2.55 Å"}, "shortest_distances_of_other_pairs_Å": {"Tm–Np": 3.31}, "lowest_mixture_of_other_formulas": [{"formula": "Tm6NpO12", "space_group": "R-3", "share_of_atoms": 0.352, "formation_energy_eV_per_atom": -3.874, "structure_is_from": "Alexandria"}, {"formula": "AcNpO5", "space_group": "Immm", "share_of_atoms": 0.259, "formation_energy_eV_per_atom": -3.088, "structure_is_from": "Alexandria"}, {"formula": "AcNpO4", "space_group": "C2/c", "share_of_atoms": 0.222, "formation_energy_eV_per_atom": -3.589, "structure_is_from": "our own calculations"}, {"formula": "Ac2NpO6", "space_group": "Pnnm", "share_of_atoms": 0.167, "formation_energy_eV_per_atom": -3.458, "structure_is_from": "Alexandria"}], "energy_above_that_mixture_meV_per_atom": -13}, "notes_on_the_results": {"notes": ["Through its 6 O, Tm shares edges with 3 Np, and corners with 6 Ac. Through its 6 O, Ac shares corners with 6 Tm and 6 Np. Through its 6 O, Np shares edges with 3 Tm, and corners with 6 Ac.", "The formation energy is relative to hcp Tm (with weak ferromagnetic 5d moments in r²SCAN; another order or stacking of that metal may lie slightly lower), fcc Ac, α-Np and O₂ molecules.", "Formation energies here have false steps from one lanthanide to the next. In our tests against measurement, and relative to La₂O₃, the sesquioxides in plain r²SCAN are bound too weakly by 0.4 eV for each Pr, 0.25 for Nd and 0.1 for Sm, and too strongly for Tb to Tm. The steps are smaller in alloys. The energy above the hull mostly cancels these steps. These calculations overstate the lanthanides' contraction. In our r²SCAN tests against measured cells, insulators' volumes were typically 2% too large with Pr or Nd and 1 to 2% too small with Dy to Tm, against 0.5% too large with Y, La or Lu. Tm's empty 4f level may really lie below the conduction band, and narrow the gap.", "The magnetic order is undecided, since the lowest states are too close to rank with confidence.", "The band gap is indirect, from Γ to M. Both edges of the gap belong to the majority spin. The least direct gap within one spin lies at Γ. r²SCAN puts the filled 5f levels of neptunium too high and the empty ones too low, so the real gap may be much wider than r²SCAN's, as it was by 1.5 to 2 eV in our tests of three dioxides.", "The earlier builds can't add it with PAW files that hold 4f electrons in the core. The runs started from the ground state's moments, but not from its filling of the f orbitals, and may have ended in another. The two runs' gaps are 1.96 eV with the coupling and 2.29 eV without it, and the gap that is given adds that change to the ground state's own. The run with the coupling was started afresh, and also from the state without it. The starts ended within 0.1 meV per atom of each other, and the first is given."]}, "run_times": {"relaxation_and_ground_state": ["The learned potential PET-OMat, first guess at the structure, which DFT may not use (18 atoms): 7 s on 4 vCPUs (Intel Xeon).", "Our DFT code, r²SCAN single point, 4 runs (18 atoms): from 6 s (32 k-points, light settings) to 17 s (48 k-points, spin-polarised) on 4 vCPUs (AMD EPYC), summing to 51 s.", "Our DFT code, r²SCAN single point, 12 runs (spin-polarised): from 19 s (18 atoms, 32 k-points, light settings) to 1.9 min (36 atoms, 16 k-points, light settings) on 16 vCPUs (Intel Xeon), summing to 9.6 min.", "Our DFT code, r²SCAN relaxation (18 atoms, 48 k-points, spin-polarised, 5 steps): 76 s on 16 vCPUs (Intel Xeon).", "Our DFT code, r²SCAN single point with band energies, 3 runs (18 atoms, 196 k-points, spin-polarised): from 28 s (bands at 12 k-points) to 57 s (bands at 33 k-points) on 16 vCPUs (Intel Xeon), summing to 2.1 min.", "Our DFT code, r²SCAN single point with band energies (18 atoms, 32 k-points, bands at 11 k-points, spin-polarised): 22 s on 16 vCPUs (Intel Xeon).", "Our DFT code, r²SCAN+SOC single point with band energies, 2 runs (18 atoms, 32 k-points, bands at 11 k-points, with a search for the band edges over many further k-points): 47 s (after an SCF without the coupling) and 54 s on 16 vCPUs (Intel Xeon).", "Together these used 4.1 vCPU-hours."]}}